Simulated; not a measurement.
{"formula": "Ba3IrC4", "space_group": "C2/m", "property": "orbital make-up of the electronic states", "method": {"name": "r²SCAN, with Löwdin's projections of the states", "program": "our DFT code", "known_error": "In our tests on 61 crystals, our DFT code and VASP agreed within 0.05 eV on a centre and 1 point on a share nine times in ten, but another choice of orbitals often changes a share by 10 to 60% of itself, and typically moves a centre by 0.1 eV, or by 0.3 for an early metal's d and 0.7 for a metal's p."}, "notes": ["Our DFT code projects the states on free atoms' orbitals, made orthogonal by Löwdin's method, and our own script averages over energy, so counts and shares are approximate.", "A shell's centre is the mean energy of the middle 80% of its filled states, over all its element's atoms, and its marks are the means around their 10% and 90% points. Its count includes its share of the bonds, so a formally empty shell has one too.", "Energies are from the Fermi level, and states are counted down to −12 eV, or −17 for Ba 5p and C 2p. A shell may have gaps between its marks, so its centre is a mean and needn't be a level. Weight in a distant band can pull a mark far out, and the centre too.", "Densities of states are of both spins, and are converged to about 5%, except beside narrow peaks and in dips. Those at the Fermi level are averaged over about 0.1 eV, so beside a steep edge they take in its tail.", "The rest of the states lies in shells that aren't named, such as most elements' outer s, or in no orbital, as between the atoms. Most metals' empty p shells aren't projected on, so their neighbours' counts and shares take in part of that weight.", "The empty d shell of Ba is projected on for the shares, and not for the counts.", "The d shell of Ba is wide enough to take in part of the neighbours' states, so its weight at the Fermi level can be too high.", "These states are calculated without spin–orbit coupling, which would split Ba 5p and Ir 5d."], "values": {"filled_shells": {"Ba 5p": {"electrons_per_atom": 6.0, "centre_eV": -14.15, "lower_mark_eV": -15.0, "upper_mark_eV": -13.3}, "Ir 5d": {"electrons_per_atom": 8.2, "centre_eV": -2.43, "lower_mark_eV": -5.8, "upper_mark_eV": -1.6}, "C 2p": {"electrons_per_atom": 3.4, "centre_eV": -4.8, "lower_mark_eV": -11.1, "upper_mark_eV": -2.3}}, "states_at_the_fermi_level_per_eV_per_atom": 0.35, "mean_states_per_eV_per_atom_in_ranges_from_the_fermi_level": {"−1.5 to 0 eV": 0.13, "−0.3 to 0 eV": 0.24, "0 to 0.3 eV": 0.5, "0 to 1.5 eV": 0.38}, "shares_at_the_fermi_level_percent": {"Ba 5d": 59, "C 2p": 26, "Ir 5d": 5, "the rest": 10}, "states_at_the_fermi_level_per_eV_per_atom_of_its_element": {"Ba 5d": 0.55, "Ir 5d": 0.15, "C 2p": 0.18}}, "structure": {"cell": {"a": 17.147, "b": 4.154, "c": 5.01, "beta": 100.4}, "sites": [["Ba", "2a", 0, 0, 0], ["Ba", "4i", 0.1689, 0, 0.706], ["Ir", "2d", 0, 0.5, 0.5], ["C", "4i", 0.3418, 0, 0.7746], ["C", "4i", 0.404, 0, 0.6637]], "relaxed_in": "r²SCAN", "starting_structure": "a calculated one from the Alexandria database"}, "ground_state": {"method": "r²SCAN", "program": "our DFT code", "energy_above_hull_meV_per_atom": 0, "magnetic_order": "none"}, "notes_on_the_results": {"notes": ["Within 1.5 eV of the Fermi level the density of states, per eV and atom and averaged over about 0.1 eV, is highest (0.65) at the upper end of that range. Unaveraged, it is under 0.002, as in a gap or a very light band, from about −1.14 to −0.94 eV."]}, "run_times": {"this_property": ["Our DFT code, r²SCAN single point with density of states, 2 runs (8 atoms, 567 k-points, 3,328-point k-mesh for the density of states): 44 to 50 s each on 16 vCPUs (AMD EPYC).", "Of these, the runs added for the analysis of the shells (methods run: r²SCAN) used 13 vCPU-minutes.", "Of these, the runs added for the analysis of the Fermi level (methods run: r²SCAN) used 12 vCPU-minutes.", "A calculation may also rest on runs that weren't added for it."]}}